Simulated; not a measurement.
{"formula": "C11H13ClF3N3O4S3", "space_group": "Cc", "property": "Bader charges", "method": {"name": "r²SCAN+rVV10, with Bader's analysis of the density", "program": "our DFT code", "known_error": "In our tests on over 100 crystals, our DFT code's and VASP's mean charges of an element differed by 0.01 e in the median, and by about 0.3 e at most, in perchlorates, where our DFT code's match a calculation with all the electrons."}, "notes": ["Sites are numbered by element in the order of the structure's list, and are given only where an element's atoms differ by 0.05 e or more.", "A Bader charge is not an oxidation state: in a salt it's usually smaller, and in an alloy it also counts how the atoms share the space.", "Our own script averages the atoms' charges, and gives any maximum of the density on a bond between two like atoms of a non-metal or metalloid to those atoms.", "The remaining notes are on the crystal's structure and ground state.", "In a crystal of molecules, the gap in r²SCAN+rVV10 was typically 35 to 45% narrower than by G₀W₀ in our tests."], "caution": "The crystal's structure or ground state is in some doubt; see the notes after the results.", "values": {"mean_charges_e": {"C": 0.28, "H": 0.18, "O": -1.39, "N": -1.35, "S": 2.14, "Cl": -0.22, "F": -0.68}, "charges_of_unlike_sites_e": {"C1": -0.19, "C2": 0.07, "C3": 0.04, "C4": -0.16, "C5": 1.84, "C6": -0.08, "C7": 0.28, "C8": -0.09, "C9": 0.72, "C10": 0.56, "C11": 0.06, "H1": 0.45, "H2": 0.49, "H3": 0.13, "H4": 0.13, "H5": 0.05, "H6": 0.1, "H7": 0.11, "H8": 0.05, "H9": 0.11, "H10": 0.08, "H11": 0.5, "H12": 0.12, "H13": 0.07, "N1": -1.44, "N2": -1.31, "N3": -1.29, "S1": 3.24, "S2": 0.02, "S3": 3.14}, "mean_basin_volumes_Å3": {"C": 8.6, "H": 5.4, "O": 17.9, "N": 13.6, "S": 11.7, "Cl": 29.1, "F": 15.7}}, "structure": {"cell": {"a": 14.109, "b": 9.449, "c": 13.725, "beta": 116.18}, "sites": [["C", "4a", 0, 0.0359, 0], ["C", "4a", 0.0207, 0.3066, 0.9364], ["C", "4a", 0.0574, 0.1354, 0.0777], ["C", "4a", 0.0708, 0.2713, 0.0476], ["C", "4a", 0.2496, 0.0738, 0.4773], ["C", "4a", 0.2768, 0.2251, 0.5142], ["C", "4a", 0.2756, 0.3517, 0.9136], ["C", "4a", 0.3289, 0.239, 0.7392], ["C", "4a", 0.4057, 0.3215, 0.8378], ["C", "4a", 0.4561, 0.4322, 0.3878], ["C", "4a", 0.4646, 0.2914, 0.3582], ["H", "4a", 0.011, 0.477, 0.1698], ["H", "4a", 0.0577, 0.4071, 0.6045], ["H", "4a", 0.0925, 0.1081, 0.163], ["H", "4a", 0.2086, 0.2772, 0.5155], ["H", "4a", 0.2182, 0.277, 0.8581], ["H", "4a", 0.2522, 0.2908, 0.7007], ["H", "4a", 0.2969, 0.2787, 0.4553], ["H", "4a", 0.2566, 0.4579, 0.8785], ["H", "4a", 0.2714, 0.3496, 0.9907], ["H", "4a", 0.3204, 0.1318, 0.7637], ["H", "4a", 0.3703, 0.4995, 0.7321], ["H", "4a", 0.4288, 0.2626, 0.2732], ["H", "4a", 0.4851, 0.2772, 0.8643], ["O", "4a", 0.0723, 0.2192, 0.5572], ["O", "4a", 0.1894, 0.3107, 0.2505], ["O", "4a", 0.2211, 0.4591, 0.1177], ["O", "4a", 0.4518, 0.3754, 0.1278], ["N", "4a", 0.0742, 0.4859, 0.6604], ["N", "4a", 0.3816, 0.3052, 0.9311], ["N", "4a", 0.4065, 0.4697, 0.8111], ["S", "4a", 0.1487, 0.3901, 0.1508], ["S", "4a", 0.3884, 0.2394, 0.6456], ["S", "4a", 0.4817, 0.3671, 0.0407], ["Cl", "4a", 0.0278, 0.4771, 0.8937], ["F", "4a", 0.1573, 0.0659, 0.3864], ["F", "4a", 0.2401, 0.0089, 0.0523], ["F", "4a", 0.3239, 0.0135, 0.454]], "relaxed_in": "r²SCAN+rVV10", "starting_structure": "a measured one from the Crystallography Open Database"}, "ground_state": {"method": "r²SCAN+rVV10", "program": "our DFT code", "energy_above_hull_meV_per_atom": 298, "magnetic_order": "none"}, "notes_on_the_results": {"notes": ["The basins leave out 5% of the cell, where the density is under 0.001 electrons per bohr³.", "The remaining notes are on the crystal's structure and ground state.", "The crystal's relaxation moved far from the starting structure."]}, "run_times": {"this_property": ["Our DFT code, r²SCAN+rVV10 single point with Bader charges (76 atoms, 63 k-points): 2.5 min on 16 vCPUs (Intel Xeon)."]}}